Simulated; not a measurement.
{"series": "desorption of a radical, as the reaction changes (crystal: InP; face: (110); cover of the other sites: none; other atom's group: CH₃; at a surface P atom)", "what_changes": "the reaction", "about": "These values are gathered from the members' own records, and the series may have further members that aren't given here. A pair of members is compared in the methods that have both. The methods disagree on it if two put it in opposite orders, each by more than any stated margin, and it's otherwise too close to tell if one is within that margin. Signs are counted likewise. A percentage is null where the mean size is within the margin. Agreement between methods doesn't show that they're right.", "quantities": [{"quantity": "the desorption energy, in eV", "methods_and_checks": ["Plane-wave PAW DFT on slabs in the DFT code, with no zero-point terms. A learned potential proposed the structures, r²SCAN+rVV10 converged them, and any other method is a single point on those. Too few measurements were found to check this sort of step. Against the measured barrier to methyl's desorption from GaAs(001), whose face and coverage needn't be ours, r²SCAN+rVV10 was 0.37 eV too low (19% of its size). On the same structures the error was 0.26 eV (13%) in HSE06-D3(BJ), 0.36 eV (18%) in rev-vdW-DF2, 0.74 eV (38%) in RPBE. RPBE has no dispersion term, so can put a state that dispersion binds, as it does a large adsorbed molecule, far too high. The methods' agreement is therefore also counted without it."], "members": [{"member": "Al(CH₃)₂* → AlCH₃* + CH₃(g)", "r²SCAN+rVV10": 2.75, "HSE06-D3(BJ)": 2.94, "rev-vdW-DF2": 2.78}, {"member": "Ga(CH₃)₂* → GaCH₃* + CH₃(g)", "note": "Its own record lists a doubt.", "r²SCAN+rVV10": 2.8, "HSE06-D3(BJ)": 3.05, "rev-vdW-DF2": 2.74, "RPBE": 2.1}, {"member": "In(CH₃)₂* → InCH₃* + CH₃(g)", "note": "Its own record lists a doubt.", "r²SCAN+rVV10": 2.2, "HSE06-D3(BJ)": 2.44, "rev-vdW-DF2": 2.21, "RPBE": 1.6}]}]}